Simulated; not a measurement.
{"formula": "RhSe2", "space_group": "Pnma", "property": "electron–phonon coupling and superconductivity", "method": {"name": "Harmonic phonons and their coupling to the electrons by linear response in PBEsol, without spin–orbit coupling, and then the isotropic Eliashberg equations, with an assumed μ* of 0.13, the conventional value (arXiv:cond-mat/9604124), which we take at the phonons' root mean square energy", "program": "dft", "known_error": "In our tests on 33 superconductors, which were without spin–orbit coupling, it missed the measured transition temperatures by a factor of about two on average, and 19 values of λ that are inferred from experiment by a factor of 1.4."}, "notes": ["The mesh of phonons stands for a supercell 11 Å wide. The electrons' smearing of 0.4 eV, with which the phonons were calculated, can hide a weak charge-density wave. For the sums over the Fermi surface, the phonons and their coupling were interpolated onto a much denser mesh.", "A transition temperature of zero means that none was found down to 0.1 K.", "It's in PBEsol since the DFT code's linear response in r²SCAN, as we've set it up, could have outlasted the time that we give a run."], "caution": "Some of these results are doubtful; see the notes after them.", "values": {"electron_phonon_coupling_lambda": 0.25, "lambda_by_the_element_that_moves": {"Rh": 0.09, "Se": 0.16}, "three_lowest_branches_share_of_lambda_percent": 13, "most_strongly_coupled_share_of_the_zone_that_gives_half_of_lambda_percent": 32, "superconducting_temperature_K": 0.0, "superconducting_temperature_at_other_mu_star_K": {"0.10": 0, "0.16": 0}, "superconducting_temperature_anisotropic_K": 0.0, "sommerfeld_coefficient_with_phonon_enhancement_mJ_per_K2_per_mol_of_formula_units": 2.8, "states_of_both_spins_at_fermi_level_per_eV_per_atom": 0.31, "plasma_energy_eV": 1.6, "root_mean_square_fermi_speed_1e6_m_per_s": 0.25, "coupling_weighted_logarithmic_mean_phonon_energy_meV": 14, "coupling_weighted_root_mean_square_phonon_energy_meV": 19, "lambda_times_mean_square_phonon_energy_meV2": 90, "phonon_energy_below_which_half_of_lambda_lies_meV": 15, "highest_phonon_energy_meV": 34}, "measured": ["Measured on RhSe2 (C2, Pa-3): superconducting temperature 6 K."], "structure": {"cell": {"a": 21.113, "b": 3.729, "c": 5.994}, "sites": [["Rh", "4c", 0.0756, 0.25, 0.0743], ["Rh", "4c", 0.3052, 0.25, 0.0556], ["Se", "4c", 0.1215, 0.25, 0.4525], ["Se", "4c", 0.2634, 0.25, 0.6788], ["Se", "4c", 0.3597, 0.25, 0.4298], ["Se", "4c", 0.4926, 0.25, 0.7236]], "relaxed_in": "r²SCAN", "starting_structure": "a calculated one from the Materials Project"}, "ground_state": {"method": "r²SCAN", "program": "dft", "energy_above_hull_meV_per_atom": 0, "magnetic_order": "none"}, "notes_on_the_results": {"notes": ["The values aren't for the structure given, but for the one to which it relaxes again in PBEsol, where its volume is 2.9% smaller and its atoms move by up to 0.11 Å.", "With an eighth of the points on the mesh for the Fermi surface, λ comes out within 1%. The full mesh's density of states is within 3% of the converged one. The phonons' own mesh wasn't refined. At q = (0, 0.5, 0), q = (0, 0.5, 0.5), q = (0.5, 0, 0), q = (0.5, 0, 0.5), q = (0.5, 0.5, 0) and q = (0.5, 0.5, 0.5) in the reciprocal axes of the cell that is given, where a distortion would double the primitive cell, the phonons are merely interpolated, so an instability there could be missed."]}, "run_times": {"this_property": ["PBEsol single point (24 atoms, 20 k-points): 15 s on 4 vCPUs (AMD EPYC).", "PBEsol single point (24 atoms, 196 k-points): 20 s on 16 vCPUs (AMD EPYC).", "PBEsol relaxation (24 atoms, 80 k-points, 8 steps): 35 s on 16 vCPUs (AMD EPYC).", "PBEsol DFPT electron–phonon coupling with its ground state, Boltzmann resistivity and Eliashberg equations (24 atoms, 162 k-points, 6-point q-mesh, 3,072-point fine k- and q-mesh): 1.7 h on 60 vCPUs (Intel Xeon).", "Together these used 103 vCPU-hours."]}}